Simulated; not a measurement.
{"formula": "Mg2FeF6", "space_group": "P4_2/mnm", "property": "phonon spectrum", "method": {"name": "harmonic phonons by finite displacements in r²SCAN+U", "program": "The DFT code for the forces and phonopy 4.13 for the interpolation, with our own scripts for the force constants and sums", "known_error": "In our tests of r²SCAN on magnetic insulators, mostly with a U, the highest optical frequency at Γ, without any longitudinal shift, was typically 1% from the measured one and at worst 35% (17 crystals), and the entropy, which lacks the spins' part, up to 22% too low (4)."}, "notes": ["The force constants are from frozen waves at 6 distinct wavevectors, on a superlattice that is at least 9 Å across.", "The LO–TO splitting is from Born charges and ε∞ found by perturbation theory with PBEsol+U, on the crystal as relaxed in PBEsol+U, with a U of 3.5 eV on Fe, so the longitudinal modes and the highest frequency are less sure than the rest.", "The optical frequencies at Γ are without the shift of the longitudinal modes.", "On a superlattice under 10 Å across the displacements may be off by 5% or more, since it has few of the long waves on which they rest.", "The sums over the modes are given whether or not the crystal survives to each temperature, and leave out anharmonicity, thermal expansion and the spins' part.", "An instability between the calculated wavevectors could be missed, as could a weak one to a uniform strain.", "The Debye temperature is that of a Debye spectrum with the same mean frequency, and can lie far from the usual one, which rests on the sound waves.", "The dispersion's lines are in the reciprocal axes of the conventional cell, and run from Γ up to the wave that doubles the primitive cell. A point with * is interpolated, which is least sure for the lowest branches, and can make a real mode imaginary. At ζ = 0 the longitudinal modes have their shift for that direction. On a superlattice under 10 Å across, a low mode with * can be off by half or more, as one was in our test of HfVGe.", "The remaining notes are on the crystal's structure and ground state.", "In our tests on five chlorides and bromides, the gap in r²SCAN with a U was up to 1.5 eV too narrow. We have tested no fluoride, whose gap may be several eV too narrow.", "r²SCAN+U can choose the wrong magnetic order, or give one to a crystal that really has none."], "caution": "The crystal's structure or ground state is in some doubt; see the notes after the results.", "structure": {"cell": {"a": 4.662, "c": 9.37}, "sites": [["Mg", "4e", 0, 0, 0.3323], ["Fe", "2a", 0, 0, 0], ["F", "4f", 0.3075, 0.3075, 0], ["F", "8j", 0.2988, 0.2988, 0.326]], "relaxed_in": "r²SCAN+U (U = 2.5 eV on Fe)", "starting_structure": "a calculated one from the Alexandria database"}, "values": {"has_imaginary_modes": false, "highest_frequency_cm-1": 593, "optical_frequencies_at_gamma_cm-1": [75, 122, 122, 130, 130, 134, 158, 167, 182, 182, 203, 203, 207, 207, 215, 240, 257, 259, 264, 264, 274, 280, 280, 285, 307, 307, 339, 339, 351, 362, 363, 363, 370, 370, 385, 386, 388, 406, 407, 407, 419, 419, 454, 454, 460, 460, 489, 495, 503, 513, 561], "highest_longitudinal_frequency_at_gamma_cm-1": 593, "frequencies_at_zone_boundary_cm-1": {"Z": [59, 59, 67, 67, 98, 98, 126, 126, 167, 167, 185, 185, 190, 190, 192, 192, 223, 223, 227, 227, 233, 233, 268, 268, 291, 291, 309, 309, 331, 331, 343, 343, 359, 359, 375, 375, 384, 384, 395, 395, 403, 403, 419, 419, 455, 455, 459, 459, 487, 487, 506, 506, 573, 573], "M": [95, 95, 104, 104, 126, 126, 137, 137, 166, 166, 166, 166, 184, 184, 184, 184, 190, 190, 198, 198, 254, 254, 282, 282, 284, 284, 296, 296, 348, 348, 349, 349, 354, 354, 377, 377, 385, 385, 401, 401, 409, 409, 448, 448, 455, 455, 460, 460, 482, 482, 486, 486, 508, 508], "A": [97, 97, 106, 106, 125, 125, 165, 165, 166, 166, 169, 169, 178, 178, 184, 184, 190, 190, 202, 202, 234, 234, 247, 247, 301, 301, 308, 308, 330, 330, 348, 348, 367, 367, 380, 380, 399, 399, 413, 413, 413, 413, 427, 427, 455, 455, 459, 459, 476, 476, 494, 494, 504, 504], "X": [113, 113, 125, 125, 138, 138, 148, 148, 160, 160, 166, 166, 186, 186, 194, 194, 228, 228, 242, 242, 251, 251, 265, 265, 287, 287, 295, 295, 306, 306, 332, 332, 336, 336, 337, 337, 373, 373, 386, 386, 406, 406, 432, 432, 452, 452, 477, 477, 500, 500, 509, 509, 565, 565], "R": [121, 121, 131, 131, 136, 136, 148, 148, 151, 151, 183, 183, 190, 190, 196, 196, 221, 221, 223, 223, 253, 253, 264, 264, 279, 279, 304, 304, 313, 313, 316, 316, 325, 325, 350, 350, 377, 377, 393, 393, 425, 425, 428, 428, 447, 447, 461, 461, 490, 490, 534, 534, 554, 554]}, "dispersion_cm-1": {"(ζ, 0, 0)": {"ζ = 0": [0, 0, 0, 75, 122, 122, 130, 130, 134, 158, 167, 182, 183, 203, 207, 207, 215, 230, 240, 257, 259, 264, 274, 280, 280, 285, 288, 307, 307, 339, 340, 351, 362, 363, 363, 370, 376, 385, 386, 388, 406, 407, 414, 419, 419, 454, 454, 460, 489, 495, 503, 513, 561, 593], "ζ = 1/4*": [61, 85, 98, 111, 123, 126, 135, 137, 144, 158, 164, 174, 190, 194, 201, 206, 221, 228, 235, 254, 256, 261, 263, 277, 280, 284, 286, 306, 326, 326, 332, 336, 341, 348, 353, 362, 362, 369, 386, 395, 405, 408, 411, 437, 438, 441, 470, 474, 496, 501, 501, 531, 539, 586], "ζ = 1/2": [113, 113, 125, 125, 138, 138, 148, 148, 160, 160, 166, 166, 186, 186, 194, 194, 228, 228, 242, 242, 251, 251, 265, 265, 287, 287, 295, 295, 306, 306, 332, 332, 336, 336, 337, 337, 373, 373, 386, 386, 406, 406, 432, 432, 452, 452, 477, 477, 500, 500, 509, 509, 565, 565]}, "(ζ, ζ, 0)": {"ζ = 0": [0, 0, 0, 75, 122, 122, 130, 130, 134, 158, 167, 182, 183, 203, 207, 207, 215, 230, 240, 257, 259, 264, 274, 280, 280, 285, 288, 307, 307, 339, 340, 351, 362, 363, 363, 370, 376, 385, 386, 388, 406, 407, 414, 419, 419, 454, 454, 460, 489, 495, 503, 513, 561, 593], "ζ = 1/4*": [62, 83, 109, 126, 128, 133, 138, 152, 159, 161, 162, 176, 178, 187, 201, 204, 208, 217, 222, 234, 244, 252, 279, 282, 283, 285, 292, 300, 311, 322, 330, 333, 347, 351, 358, 369, 372, 379, 383, 394, 413, 417, 425, 436, 455, 461, 462, 470, 472, 480, 516, 517, 533, 568], "ζ = 1/2": [95, 95, 104, 104, 126, 126, 137, 137, 166, 166, 166, 166, 184, 184, 184, 184, 190, 190, 198, 198, 254, 254, 282, 282, 284, 284, 296, 296, 348, 348, 349, 349, 354, 354, 377, 377, 385, 385, 401, 401, 409, 409, 448, 448, 455, 455, 460, 460, 482, 482, 486, 486, 508, 508]}, "(0, 0, ζ)": {"ζ = 0": [0, 0, 0, 75, 122, 122, 130, 130, 134, 158, 167, 182, 182, 203, 203, 207, 207, 215, 240, 257, 259, 264, 264, 274, 280, 280, 291, 307, 307, 339, 339, 351, 363, 363, 367, 370, 370, 385, 388, 406, 407, 407, 419, 419, 454, 454, 460, 460, 483, 495, 503, 513, 561, 574], "ζ = 1/4*": [31, 31, 65, 82, 95, 95, 119, 154, 154, 169, 173, 181, 181, 199, 199, 208, 208, 212, 212, 250, 250, 261, 267, 272, 286, 286, 295, 310, 310, 340, 340, 355, 362, 362, 370, 373, 373, 387, 387, 404, 405, 405, 419, 419, 454, 454, 460, 460, 483, 497, 499, 511, 566, 575], "ζ = 1/2": [59, 59, 67, 67, 98, 98, 126, 126, 167, 167, 185, 185, 190, 190, 192, 192, 223, 223, 227, 227, 233, 233, 268, 268, 291, 291, 309, 309, 331, 331, 343, 343, 359, 359, 375, 375, 384, 384, 395, 395, 403, 403, 419, 419, 455, 455, 459, 459, 487, 487, 506, 506, 573, 573]}}, "density_of_states": {"bin_width_cm-1": 40, "percent_of_modes": [0, 1, 5, 10, 12, 9, 7, 9, 10, 10, 8, 7, 7, 3, 1]}, "mean_frequency_cm-1": 303, "mean_frequency_by_element_cm-1": {"Mg": 344, "Fe": 221, "F": 302}, "debye_temperature_of_the_mean_frequency_K": 581, "widest_gap_cm-1": 0, "zero_point_energy_meV_per_atom": 56.3, "vibrational_free_energy_meV_per_atom": {"50 K": 56, "100 K": 55, "200 K": 46, "298 K": 29, "600 K": -63, "1000 K": -241}, "vibrational_entropy_J_per_K_mol_atoms": {"50 K": 0.9, "100 K": 4.3, "200 K": 13.1, "298 K": 20.6, "600 K": 36.3, "1000 K": 48.7}, "isochoric_heat_capacity_J_per_K_mol_atoms": {"50 K": 2.4, "100 K": 8.4, "200 K": 16.9, "298 K": 20.6, "600 K": 23.7, "1000 K": 24.5}, "isochoric_specific_heat_at_298_K_J_per_g_K": 0.847, "mean_on_site_force_constant_N_per_m": {"Mg": 192, "Fe": 202, "F": 121}, "rms_displacement_along_one_axis_at_298_K_Å": {"Mg": 0.079, "Fe": 0.078, "F": 0.098}, "rms_displacement_along_one_axis_at_0_K_Å": {"Mg": 0.05, "Fe": 0.042, "F": 0.061}, "rms_displacement_by_axis_at_298_K_Å": {"Mg": {"c": 0.074, "perpendicular to c": 0.081}, "Fe": {"c": 0.072, "perpendicular to c": 0.081}, "F": {"c": 0.088, "perpendicular to c": 0.103}}}, "ground_state": {"method": "r²SCAN+U", "program": "dft", "energy_above_hull_meV_per_atom": 6, "magnetic_order": "ferromagnetic", "kind_of_order_is_decided_in_this_method": false}, "notes_on_the_results": {"notes": ["The zone's boundary is listed only where a wave doubles the cell. The softest mode there has 52% of its kinetic energy on F, 27% on Fe and 21% on Mg, and moves the atoms mostly perpendicular to c.", "The spectrum has no gap wider than 6 cm⁻¹.", "The forces are those of its calculated ferromagnetic order at 0 K.", "The remaining notes are on the crystal's structure and ground state.", "The magnetic order is undecided, since the lowest states are too close to rank with confidence."]}, "run_times": {"this_property": ["r²SCAN+U single point (18 atoms, 64 k-points, spin-polarised): 22 s on 4 vCPUs (AMD EPYC).", "r²SCAN+U single point, 41 runs (spin-polarised): from 17 s (18 atoms, 64 k-points) to 59 s (36 atoms, 32 k-points) on 16 vCPUs (AMD EPYC), summing to 26 min.", "PBEsol+U single point, 5 runs (18 atoms, spin-polarised): from 8 s (75 k-points) to 15 s (192 k-points) on 4 vCPUs (AMD EPYC), summing to 48 s.", "PBEsol+U search for the lowest filling of the orbitals, 2 runs (18 atoms, spin-polarised, light settings): 5 s (18 k-points) and 25 s (16 k-points) on 4 vCPUs (AMD EPYC).", "PBEsol+U relaxation (18 atoms, 75 k-points, spin-polarised, 5 steps): 15 s on 4 vCPUs (AMD EPYC).", "PBEsol+U single point with band energies (18 atoms, 192 k-points, bands at 60 k-points, spin-polarised): 11 s on 16 vCPUs (AMD EPYC).", "PBEsol+U single point with band energies (18 atoms, 192 k-points, bands at 17 k-points, spin-polarised): 18 s on 4 vCPUs (AMD EPYC).", "PBEsol+U DFPT permittivity and Born charges with their ground state (18 atoms, 75 k-points, further k-points of its own for the field's response, spin-polarised): 46 s on 16 vCPUs (AMD EPYC).", "phonopy, phonon spectrum and thermal properties from given force constants (18 atoms): 5 s on 4 vCPUs (Intel Xeon).", "phonopy, phonon density of states from given force constants (18 atoms): 2 s on 4 vCPUs (Intel Xeon).", "phonopy, phonon dispersion from given force constants (18 atoms): 2 s on 4 vCPUs (Intel Xeon).", "Together these used 7.4 vCPU-hours."]}}